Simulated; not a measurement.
{"formula": "YMg2ZrAu4", "space_group": "P4/mmm", "property": "Mössbauer parameters", "of": {"nucleus": "197Au"}, "method": {"name": "r²SCAN", "program": "dft", "known_error": "Those of linear gold(I) were 11 to 38% too small, and those of square-planar gold(III) up to 1.9 mm/s off, most of all where the measured one is near zero."}, "notes": ["Spin–orbit coupling is left out, which can move the gradients at and beside Au. In our tests it moved some heavy elements' by next to nothing, and Bi's in Bi₂Se₃ by over half.", "Where the asymmetry is near 1, the signs and Vzz's axis say little.", "The line was fitted to shifts from −1.47 to +2.45 mm/s, so one outside that range may be further off."], "structure": {"cell": {"a": 4.814, "c": 6.772}, "sites": [["Y", "1a", 0, 0, 0], ["Mg", "1b", 0, 0, 0.5], ["Mg", "1c", 0.5, 0.5, 0], ["Zr", "1d", 0.5, 0.5, 0.5], ["Au", "4i", 0, 0.5, 0.2679]], "relaxed_in": "r²SCAN", "starting_structure": "a calculated one from the Open Quantum Materials Database"}, "values": {"sites": {"Au": {"isomer_shift_mm_per_s": null, "quadrupole_splitting_mm_per_s": 0.57, "Vzz_1e21_V_per_m2": 4.83, "asymmetry": 0.82, "Vzz_axis": "at right angles to c"}}}, "ground_state": {"method": "r²SCAN", "program": "dft", "energy_above_hull_meV_per_atom": 0, "magnetic_order": "none"}, "notes_on_the_results": {"notes": ["The parameters are for atoms at rest. Velocities are for the γ ray of 77.3 keV. The splitting has the sign of eQVzz, for the ground level's tabulated quadrupole moment Q of +547 mb (Stone, IAEA, INDC(NDS)-0833, 2021).", "At Au the isomer shift comes out as +5.43 mm/s.", "At Au, a coarser mesh of k-points changes the quadrupole splitting by 0.06 mm/s.", "By Löwdin's projections in the DFT code, Au's d orbitals hold 9.66 electrons, and dxy + dx²−y² − (dxz + dyz)/2 − dz² is −0.02, with z along the axis of Vzz. These counts move charge from anions to cations, so they compare only between sites with like neighbours, and to about 0.03 electron. A positive imbalance makes Vzz more positive, but uneven p orbitals, which aren't counted, often outweigh it.", "The isomer shift is against a source in Pt, from the density at the nucleus by a straight line that is fitted to the measured shifts of 12 sites. It misses those by nearly a fifth of their range, so the shift isn't given as a value."]}, "run_times": {"this_property": ["r²SCAN single point with electric field gradients (8 atoms, 2,592 k-points): 2.2 min on 4 vCPUs (Intel Xeon).", "r²SCAN single point with electric field gradients on a coarser k-mesh as a check (8 atoms, 1,210 k-points): 52 s on 4 vCPUs (Intel Xeon).", "r²SCAN single point (8 atoms, 500 k-points): 22 s on 4 vCPUs (AMD EPYC).", "Together these used 14 vCPU-minutes."]}}